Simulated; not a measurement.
{"formula": "FeBO3", "space_group": "R-3c", "property": "the optical frequencies, with the atoms that move in each", "method": {"name": "lattice dynamics at Γ, starting from the crystal as relaxed in revPBE", "program": "our DFT code", "run_in": "revPBE", "as_run": ["Our DFT code calculated the vibrations at Γ by perturbation theory in revPBE, for the relaxed crystal, in its magnetic order."], "in_general": "The harmonic frequencies at the zone centre of the primitive cell are calculated in the ground state's own method and magnetic order, for a metal or an insulator. They leave out the longitudinal shift, anharmonicity and the rest of the zone, so they can't show that a crystal is stable. Against 15 or more crystals' measurements, r²SCAN's and HSE06's highest frequency was typically 2 or 3% off, more if soft. Our DFT code gives the force constants, or VASP the forces on displaced atoms, from which our own scripts take them. The scripts impose the crystal's symmetry and the acoustic sum rule, and find the modes."}, "notes": ["Our DFT code calculated the vibrations at Γ by perturbation theory in revPBE, for the relaxed crystal, in its magnetic order."], "structure": {"cell": {"a": 4.688, "c": 14.832}, "sites": [["Fe", "6b", 0, 0, 0], ["B", "6a", 0, 0, 0.25], ["O", "18e", 0.2968, 0, 0.25]], "relaxed_in": "revPBE", "starting_structure": "a measured one from the Crystallography Open Database"}, "values": {"lowest_optical_vibration_at_Γ_in_cm⁻¹": 176, "highest_vibration_at_Γ_without_the_longitudinal_shift_in_cm⁻¹": 1149}, "notes_on_the_results": {"notes": ["Optical vibrations at Γ in cm⁻¹, each with the element that has the largest share of its kinetic energy: 176 (50% Fe), 180 (×2, 85% Fe), 234 (×2, 85% O), 234 (×2, 50% O), 274 (×2, 81% O), 286 (100% Fe), 330 (×2, 99% O), 335 (78% O), 344 (96% O), 416 (85% O), 582 (×2, 91% O), 595 (×2, 90% O), 651 (79% B), 683 (63% B), 882 (100% O), 887 (100% O), 1133 (×2, 75% B), 1149 (×2, 75% B). In a polar crystal these are the transverse frequencies.", "Each element's frequency in cm⁻¹, if one of its atoms moved in every primitive cell, all in step, with the other atoms held, as a root mean square over sites and directions: Fe 203, B 890 and O 538. The root mean square of all the frequencies at Γ, with the three acoustic ones as zero, is 584 cm⁻¹."]}, "run_times": {"this_calculation": ["Our DFT code, revPBE DFPT Γ-point phonons with their ground state (10 atoms, 245 k-points, spin-polarised): 68 s on 16 vCPUs (AMD EPYC)."]}}